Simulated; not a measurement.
{"formula": "SrGaGe3", "space_group": "P2_1/m", "property": "Bader charges", "method": {"name": "r²SCAN, with Bader's analysis of the density", "program": "our DFT code", "known_error": "In our tests on over 100 crystals, our DFT code's and VASP's mean charges of an element differed by 0.01 e in the median, and by about 0.3 e at most, in perchlorates, where our DFT code's match a calculation with all the electrons."}, "notes": ["Sites are numbered by element in the order of the structure's list, and are given only where an element's atoms differ by 0.05 e or more.", "A Bader charge is not an oxidation state: in a salt it's usually smaller, and in an alloy it also counts how the atoms share the space.", "Our own script averages the atoms' charges, and gives any maximum of the density on a bond between two like atoms of a non-metal or metalloid to those atoms.", "Electrons between the atoms, as in an electride, count as an atom's unless the density has a maximum there."], "values": {"mean_charges_e": {"Sr": 1.38, "Ga": 0.25, "Ge": -0.54}, "charges_of_unlike_sites_e": {"Ge1": -0.3, "Ge2": -0.67}, "mean_basin_volumes_Å3": {"Sr": 19.2, "Ga": 19.9, "Ge": 26.9}}, "structure": {"cell": {"a": 4.445, "b": 8.439, "c": 6.705, "beta": 107.75}, "sites": [["Sr", "2e", 0.0011, 0.25, 0.5001], ["Ga", "2e", 0.2969, 0.25, 0.0938], ["Ge", "2e", 0.7008, 0.25, 0.8949], ["Ge", "4f", 0.4473, 0.0021, 0.3091]], "relaxed_in": "r²SCAN", "starting_structure": "a calculated one from the Alexandria database"}, "ground_state": {"method": "r²SCAN", "program": "our DFT code", "energy_above_hull_meV_per_atom": 103, "magnetic_order": "none"}, "run_times": {"this_property": ["Our DFT code, r²SCAN single point with Bader charges (10 atoms, 352 k-points): 15 s on 16 vCPUs (AMD EPYC)."]}}